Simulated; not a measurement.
{"formula": "ThMo2Si2C", "space_group": "P4/mmm", "property": "Bader charges", "method": {"name": "r²SCAN, with Bader's analysis of the density", "program": "our DFT code", "known_error": "In our tests on over 100 crystals, our DFT code's and VASP's mean charges of an element differed by 0.01 e in the median, and by about 0.3 e at most, in perchlorates, where our DFT code's match a calculation with all the electrons."}, "notes": ["A Bader charge is not an oxidation state: in a salt it's usually smaller, and in an alloy it also counts how the atoms share the space.", "Our own script averages the atoms' charges, and gives any maximum of the density on a bond between two like atoms of a non-metal or metalloid to those atoms.", "Electrons between the atoms, as in an electride, count as an atom's unless the density has a maximum there.", "The values leave out spin–orbit coupling."], "structure": {"cell": {"a": 4.233, "c": 5.36}, "sites": [["Th", "1a", 0, 0, 0], ["Mo", "2e", 0, 0.5, 0.5], ["Si", "2h", 0.5, 0.5, 0.2212], ["C", "1b", 0, 0, 0.5]], "relaxed_in": "r²SCAN", "starting_structure": "a calculated one, made by putting other elements into a structure from the Materials Project or the Crystallography Open Database and relaxing it with the learned potential PET-OMat"}, "values": {"mean_charges_e": {"Th": 1.86, "Mo": 0.58, "Si": -0.74, "C": -1.55}, "mean_basin_volumes_Å3": {"Th": 20.9, "Mo": 14.7, "Si": 17.6, "C": 10.6}}, "ground_state": {"method": "r²SCAN", "program": "our DFT code", "energy_above_hull_meV_per_atom": 0, "magnetic_order": "none"}, "run_times": {"this_property": ["Our DFT code, r²SCAN single point with Bader charges (6 atoms, 864 k-points): 19 s on 4 vCPUs (Intel Xeon)."]}}